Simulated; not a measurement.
{"material": "amorphous SiO₂/largely crystalline HfO₂ with an oxide layer of 50% La and 50% Ra", "family": "dipole layers between amorphous silica and largely crystalline hafnia", "design": {"dopant": "La", "codopant": "Ra", "share": 50}, "added_cations_1e14_per_cm2": {"La": 3.63, "Ra": 3.63}, "method": "Learned potentials made this structure. NEP89 quenched the two films, and PET-MAD relaxed them, and then, with every mass set to 25 u, melted the middle of the stack at 5000 K, held it at 3200 K for 4.5 ps, cooled it to 1400 K in 9 ps and then to 100 K, and relaxed it. r²SCAN at 500 eV (PAW, Γ point, dipole correction) then relaxed it for up to 12 steps, towards 0.12 eV/Å. Atoms tagged 0 stayed where the potentials put them, and those tagged 2 moved as one body. The undoped stacks' and crystalline oxides' values were calculated beforehand in the DFT code, with the same PAW files. A threshold shift is the vacuum step of a blank, which is the same stack with a layer of HfO₂, less this stack's.", "check_against_measurements": "This method missed its check: for six elements, differences between mean shifts were 0.32 V off, where 0.25 was allowed and predicting no change gives 0.44. That supports a large change's direction, and not its size. The other quantities are unchecked. No measured shift was compared for Ra.", "limits": "There is no silicon channel, gate metal or fixed charge, and the layer was put at the interface by hand. The potentials have no explicit long-range electrostatics. PET-MAD's energies favour large dipoles more than r²SCAN's do, so it probably exaggerates differences between layers. The slab's free faces can set its gap. The melt's height is fixed by an assumed volume for each oxide, which the added thickness mostly repeats.", "note": "This is one small glass. Its step scatters from glass to glass by 0.6 to 1.2 V, depending on the layer, so only the mean of many is a prediction. A state's shares are as the DFT code divides it among the atoms, and another division would give other shares.", "zero_of_the_shifts": "The blank only adds HfO₂ to HfO₂, which should shift nothing, yet its vacuum step lies 0.26 ± 0.05 V from that of the stack with no layer, for an unknown cause. So the zero of these shifts is unsure by about that much, and those from the blank were mostly more negative than the measured ones.", "threshold_shift_of_all_cells_V": {"mean": -1.103, "standard_error": 0.084, "cells": 127, "mean_from_the_stack_with_no_layer": -0.842}, "r2SCAN": {"vacuum_step_hafnia_less_silica_eV": 0.147, "slab_gap_eV": 3.543, "highest_filled_state_shares": {"O": 0.95, "Si": 0.0, "Hf": 0.05, "Ra": 0.0, "La": 0.0}, "lowest_empty_state_shares": {"O": 0.65, "Si": 0.19, "Hf": 0.03, "Ra": 0.05, "La": 0.09}, "threshold_shift_V": -2.15, "largest_force_left_eV_per_angstrom": 0.12, "dopants": {"La": {"effective_coordination_number": 5.26, "oxygen_bond_angstrom": 2.408, "share_of_its_oxygens_on_Si": 0.5, "share_of_its_oxygens_on_Hf": 0.5}, "Ra": {"effective_coordination_number": 6.68, "oxygen_bond_angstrom": 2.821, "share_of_its_oxygens_on_Si": 0.21, "share_of_its_oxygens_on_Hf": 0.82}}, "Si_O_Si_bridges": 44, "oxygens_on_one_Si": 8, "O_O_bonds": 0}, "structure_from_the_learned_potentials": {"cell_angstrom": [10.5, 10.5, 31.0], "elements": "O O Si O Si Si Si O O O O Si O O O O O O O Si O Si O Si O Si Si O O Si O Si O O O O O Si O O Si O Si Si O O Si O O O O Si Si O O O Si O Si O O O O O O O O Si O Si Si O Hf O O Hf O Hf O O Hf O Hf O O O O O Hf Hf O O Hf O O O O Hf O O Hf O O O O O O O Hf Hf O O O O Hf O Hf O Hf Hf O O Hf Hf Hf O O Hf O O Hf O Hf O O O O Hf O Hf O O O O Ra La O O Ra O O O La Ra O La O O La O Ra O", "tags": "011100011011011010010101011011011011110001000101111110110001100010011101221111111222212112211211212112111122122121222221122211212222211122112121111111111111111111", "positions_angstrom": [[1.367, 3.552, 9.505], [2.093, 5.448, 11.131], [8.544, 6.257, 10.878], [9.563, 5.086, 11.359], [2.68, 0.043, 7.71], [1.785, 3.06, 8.008], [7.221, 2.867, 6.394], [2.794, 9.22, 13.537], [7.586, 9.699, 12.314], [1.906, 1.447, 7.942], [5.77, 0.652, 11.047], [3.619, 8.093, 12.71], [5.672, 4.278, 9.097], [1.899, 1.056, 13.979], [7.381, 6.44, 11.988], [3.459, 10.0, 9.056], [4.196, 1.745, 12.881], [0.466, 3.497, 7.083], [2.461, 7.602, 9.035], [3.476, 1.603, 14.34], [6.526, 1.433, 5.992], [1.689, 6.245, 12.446], [8.234, 2.994, 7.746], [7.255, 10.494, 10.869], [9.153, 5.465, 7.016], [5.912, 6.338, 12.68], [8.215, 0.664, 12.876], [6.089, 9.77, 7.226], [8.405, 1.138, 11.281], [5.634, 1.807, 12.183], [8.081, 5.749, 9.334], [0.086, 8.678, 11.269], [0.678, 5.42, 13.408], [5.876, 3.805, 6.606], [3.164, 3.051, 14.97], [1.092, 7.608, 11.918], [5.218, 7.877, 13.005], [2.077, 3.862, 10.872], [10.291, 7.312, 8.329], [7.688, 7.738, 7.804], [4.943, 3.433, 7.917], [1.026, 3.302, 12.018], [8.811, 6.591, 8.137], [9.366, 3.856, 6.863], [3.839, 0.305, 6.562], [3.618, 8.449, 11.17], [5.399, 0.698, 6.958], [3.642, 3.476, 10.745], [5.982, 5.726, 14.139], [5.049, 5.643, 11.458], [3.02, 6.662, 13.253], [0.096, 9.755, 16.719], [10.272, 4.258, 12.546], [5.242, 8.067, 9.016], [9.262, 7.746, 10.965], [4.293, 0.609, 15.286], [3.756, 8.474, 9.588], [8.5, 3.417, 5.474], [6.584, 8.789, 8.394], [6.778, 1.48, 13.32], [3.849, 7.455, 16.239], [1.533, 9.385, 7.413], [3.312, 3.668, 7.707], [7.314, 9.8, 9.442], [9.078, 0.818, 14.171], [0.505, 9.265, 9.806], [5.182, 1.82, 8.149], [1.341, 10.03, 13.752], [9.392, 3.623, 13.676], [5.109, 4.221, 10.658], [1.046, 8.33, 8.592], [0.316, 9.833, 12.452], [8.48, 9.526, 23.992], [4.982, 0.462, 25.519], [6.734, 4.614, 20.09], [1.205, 10.491, 20.146], [2.118, 1.817, 19.493], [4.724, 5.34, 20.278], [8.197, 6.91, 21.227], [6.959, 9.039, 19.421], [0.032, 2.717, 21.46], [10.228, 5.394, 23.71], [1.476, 4.275, 23.996], [3.23, 0.138, 23.707], [3.228, 5.386, 23.701], [9.325, 0.31, 17.091], [10.23, 0.144, 23.699], [10.278, 9.111, 19.752], [1.664, 3.622, 18.59], [6.73, 6.862, 25.092], [1.478, 0.46, 25.52], [1.43, 9.013, 21.796], [6.749, 8.36, 21.327], [1.475, 2.903, 25.47], [0.02, 6.391, 20.351], [6.175, 3.769, 16.23], [4.975, 2.904, 25.474], [9.494, 2.107, 18.199], [3.228, 2.86, 23.514], [4.617, 1.536, 20.582], [8.833, 5.311, 20.214], [8.477, 5.714, 25.526], [9.114, 3.218, 16.47], [1.498, 3.953, 21.81], [1.467, 1.259, 21.785], [9.873, 1.282, 20.056], [10.228, 8.117, 23.513], [6.729, 8.115, 23.509], [6.809, 4.3, 18.086], [10.23, 6.864, 25.098], [4.979, 5.713, 25.515], [5.057, 9.462, 21.859], [10.23, 2.868, 23.512], [8.832, 3.918, 21.714], [3.23, 6.859, 25.089], [3.229, 8.112, 23.505], [10.231, 1.611, 25.094], [6.731, 0.143, 23.702], [6.73, 1.609, 25.097], [3.2, 2.627, 21.338], [10.307, 3.75, 19.416], [8.48, 0.461, 25.52], [1.479, 9.526, 23.991], [3.23, 1.609, 25.098], [10.022, 8.042, 21.365], [3.054, 6.646, 20.26], [8.479, 8.156, 25.465], [3.432, 8.242, 21.349], [4.978, 8.154, 25.463], [8.481, 2.902, 25.467], [4.979, 4.271, 23.995], [6.73, 5.39, 23.704], [8.48, 4.278, 23.997], [3.279, 3.988, 19.679], [8.455, 9.417, 21.9], [1.883, 4.71, 16.934], [1.481, 8.154, 25.464], [4.98, 9.525, 23.991], [4.684, 4.076, 21.855], [7.867, 9.116, 17.677], [1.481, 5.713, 25.521], [6.619, 10.378, 16.787], [6.724, 2.864, 23.516], [7.035, 7.773, 16.531], [6.987, 1.693, 21.196], [5.276, 8.832, 15.427], [5.064, 5.308, 18.181], [6.032, 3.245, 11.563], [8.609, 6.026, 15.5], [0.868, 2.224, 17.338], [2.961, 9.452, 19.788], [5.27, 7.01, 21.264], [0.708, 3.034, 15.262], [1.711, 7.299, 18.171], [0.642, 9.614, 15.15], [7.372, 1.858, 15.672], [1.311, 10.016, 17.725], [9.742, 8.37, 16.938], [4.224, 5.166, 15.909], [7.484, 2.372, 18.442], [4.2, 0.628, 18.224], [8.384, 5.489, 18.179]]}, "structure_after_r2SCAN": {"cell_angstrom": [10.5, 10.5, 31.0], "elements": "O O Si O Si Si Si O O O O Si O O O O O O O Si O Si O Si O Si Si O O Si O Si O O O O O Si O O Si O Si Si O O Si O O O O Si Si O O O Si O Si O O O O O O O O Si O Si Si O Hf O O Hf O Hf O O Hf O Hf O O O O O Hf Hf O O Hf O O O O Hf O O Hf O O O O O O O Hf Hf O O O O Hf O Hf O Hf Hf O O Hf Hf Hf O O Hf O O Hf O Hf O O O O Hf O Hf O O O O Ra La O O Ra O O O La Ra O La O O La O Ra O", "tags": "011100011011011010010101011011011011110001000101111110110001100010011101221111111222212112211211212112111122122121222221122211212222211122112121111111111111111111", "positions_angstrom": [[1.367, 3.552, 9.505], [2.208, 5.367, 11.104], [8.603, 6.178, 10.898], [9.629, 4.994, 11.337], [2.68, 0.043, 7.71], [1.785, 3.06, 8.008], [7.221, 2.867, 6.394], [2.886, 9.102, 13.534], [7.744, 9.68, 12.284], [1.906, 1.447, 7.942], [5.872, 0.618, 11.066], [3.724, 8.029, 12.681], [5.672, 4.278, 9.097], [2.026, 0.877, 14.051], [7.444, 6.309, 12.011], [3.459, 10.0, 9.056], [4.306, 1.626, 12.913], [0.466, 3.497, 7.083], [2.461, 7.602, 9.035], [3.635, 1.374, 14.392], [6.526, 1.433, 5.992], [1.779, 6.194, 12.395], [8.234, 2.994, 7.746], [7.356, 10.48, 10.874], [9.153, 5.465, 7.016], [5.961, 6.234, 12.681], [8.37, 0.655, 12.846], [6.089, 9.77, 7.226], [8.518, 1.124, 11.238], [5.739, 1.745, 12.229], [8.081, 5.749, 9.334], [0.138, 8.617, 11.27], [0.748, 5.397, 13.352], [5.876, 3.805, 6.606], [3.328, 2.809, 15.045], [1.188, 7.525, 11.785], [5.328, 7.799, 12.928], [2.14, 3.787, 10.866], [10.291, 7.312, 8.329], [7.688, 7.738, 7.804], [4.943, 3.433, 7.917], [1.122, 3.224, 12.016], [8.811, 6.591, 8.137], [9.366, 3.856, 6.863], [3.839, 0.305, 6.562], [3.68, 8.461, 11.159], [5.399, 0.698, 6.958], [3.692, 3.363, 10.695], [5.986, 5.647, 14.148], [5.088, 5.563, 11.452], [3.116, 6.6, 13.185], [0.24, 9.3, 16.712], [10.375, 4.19, 12.546], [5.242, 8.067, 9.016], [9.312, 7.672, 10.982], [4.507, 0.348, 15.25], [3.756, 8.474, 9.588], [8.5, 3.417, 5.474], [6.584, 8.789, 8.394], [6.938, 1.456, 13.312], [3.968, 7.057, 16.286], [1.533, 9.385, 7.413], [3.312, 3.668, 7.707], [7.314, 9.8, 9.442], [9.263, 0.737, 14.122], [0.505, 9.265, 9.806], [5.182, 1.82, 8.149], [1.432, 9.874, 13.783], [9.525, 3.528, 13.675], [5.142, 4.143, 10.67], [1.046, 8.33, 8.592], [0.414, 9.728, 12.464], [8.712, 8.844, 24.018], [5.214, -0.22, 25.545], [6.949, 4.0, 20.138], [1.404, 9.872, 20.19], [2.227, 1.248, 19.559], [4.918, 4.71, 20.329], [8.404, 6.31, 21.268], [7.189, 8.523, 19.452], [0.246, 2.074, 21.486], [10.46, 4.712, 23.737], [1.708, 3.593, 24.022], [3.462, -0.544, 23.734], [3.46, 4.703, 23.727], [9.474, -0.163, 17.098], [10.462, -0.539, 23.726], [10.491, 8.502, 19.788], [1.88, 3.094, 18.687], [6.962, 6.179, 25.119], [1.71, -0.222, 25.547], [1.647, 8.379, 21.835], [6.969, 7.77, 21.337], [1.708, 2.22, 25.496], [0.231, 5.775, 20.41], [6.49, 3.49, 16.196], [5.207, 2.222, 25.5], [9.706, 1.594, 18.236], [3.46, 2.178, 23.54], [4.764, 0.799, 20.645], [9.037, 4.704, 20.305], [8.709, 5.032, 25.553], [9.308, 2.75, 16.498], [1.717, 3.31, 21.793], [1.659, 0.601, 21.84], [10.038, 0.683, 20.049], [10.461, 7.435, 23.54], [6.961, 7.433, 23.536], [7.044, 3.821, 18.146], [10.462, 6.182, 25.124], [5.211, 5.03, 25.542], [5.278, 8.812, 21.904], [10.462, 2.185, 23.539], [9.051, 3.278, 21.775], [3.462, 6.177, 25.115], [3.461, 7.429, 23.531], [10.463, 0.928, 25.12], [6.963, -0.54, 23.728], [6.962, 0.926, 25.124], [3.434, 1.963, 21.366], [10.494, 3.169, 19.47], [8.712, -0.222, 25.546], [1.711, 8.843, 24.018], [3.462, 0.926, 25.124], [10.238, 7.425, 21.405], [3.241, 5.974, 20.328], [8.711, 7.474, 25.492], [3.647, 7.606, 21.353], [5.21, 7.471, 25.489], [8.713, 2.22, 25.494], [5.211, 3.588, 24.021], [6.962, 4.708, 23.73], [8.712, 3.595, 24.024], [3.622, 3.256, 19.627], [8.682, 8.797, 21.933], [2.071, 4.266, 17.069], [1.714, 7.472, 25.49], [5.213, 8.842, 24.018], [4.89, 3.423, 21.883], [8.017, 8.631, 17.681], [1.713, 5.031, 25.548], [6.758, 9.908, 16.822], [6.956, 2.181, 23.543], [7.121, 7.316, 16.569], [7.199, 1.004, 21.201], [5.401, 8.392, 15.472], [5.288, 4.808, 18.244], [6.082, 3.184, 11.564], [8.616, 5.511, 15.475], [1.071, 1.784, 17.354], [3.133, 8.803, 19.803], [5.506, 6.418, 21.194], [0.851, 2.786, 15.354], [1.781, 6.801, 18.252], [0.717, 9.345, 15.12], [7.494, 1.426, 15.776], [1.474, 9.513, 17.7], [9.898, 7.903, 16.878], [4.422, 4.794, 16.052], [7.674, 1.855, 18.374], [4.31, 0.065, 18.254], [8.6, 4.986, 18.276]]}, "run_times": ["melt and quench of 2 cells with the learned potential PET-MAD, 64 runs (162 atoms): 2,928 to 5,736 s each on 4 vCPUs (AMD EPYC, Intel Xeon).", "r²SCAN relaxation, 128 runs (162 atoms): 255 to 2,929 s each on 16 vCPUs (AMD EPYC, Intel Xeon).", "HSE06 single point, 4 runs (162 atoms): 498 to 577 s each on 16 vCPUs (AMD EPYC)."]}